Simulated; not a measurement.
{"formula": "AgGa5Se4S4", "space_group": "P-42m", "property": "Seebeck coefficient against doping and temperature", "of": {"carriers": "electrons"}, "method": {"name": "Boltzmann equation at a constant relaxation time, on r²SCAN's bands with spin–orbit coupling", "program": "The DFT code and BoltzTraP2 26.3.1", "known_error": "In our tests on 18 doped crystals with gaps under 1 eV in r²SCAN, it missed 76 measured coefficients by 24 μV/K in the median, and nine in ten by under 100. Our checks add no k-points between the lines that a note describes, so a value can occasionally be off by several times what they show, above all where many bands cross near an edge, as in a supercell."}, "notes": ["Each mass is that of one parabolic band with as many electrons and the same conductivity or Seebeck coefficient. Those are of the electrons alone, and count the undoped crystal's own among them.", "The values without an axis are for grains of all orientations side by side.", "While one sign of carrier conducts, the coefficient depends on how the relaxation time changes with energy, and not on its length. The second set of values has scattering in proportion to the density of states, which in doped crystals missed measurements by more, nearly always falling short, and sometimes had the wrong sign.", "Doping only moves the Fermi level in the static crystal's bands, which is crude at 10²¹ per cm³. Phonon drag and polarons are left out, and whether the crystal can be so doped or so heated isn't calculated.", "The remaining notes are on the crystal's structure and ground state.", "r²SCAN puts Cu's and Ag's filled d levels too high, so such a compound's gap is typically 0.6 to 1.1 eV too narrow, and can close."], "caution": "Some of these results are doubtful; see the notes after them.", "values": {"net_doping_per_cm3": [1e+18, 1e+19, 1e+20, 1e+21], "seebeck_coefficient_microvolt_per_K": {"300 K": [-297, -124, -54, null], "600 K": [-398, -212, -107, null], "900 K": [-458, -292, -157, null]}, "seebeck_coefficient_with_scattering_by_density_of_states_microvolt_per_K": {"300 K": [-248, -84, 19, null], "600 K": [-332, -146, -5, null], "900 K": [-382, -194, -37, null]}, "seebeck_coefficient_by_axis_microvolt_per_K": {"a": {"300 K": [-297, -124, -54, null], "600 K": [-398, -213, -109, null], "900 K": [-452, -294, -162, null]}, "c": {"300 K": [-297, -125, -54, null], "600 K": [-398, -212, -104, null], "900 K": [-472, -287, -147, null]}}, "conductivity_over_relaxation_time_1e18_per_ohm_m_s": {"300 K": [0.12, 1.2, 9.0, null], "600 K": [0.11, 1.1, 8.7, null], "900 K": [0.11, 0.97, 8.2, null]}, "conductivity_over_relaxation_time_by_axis_1e18_per_ohm_m_s": {"a": {"300 K": [0.13, 1.2, 9.3, null], "600 K": [0.12, 1.1, 9.1, null], "900 K": [0.11, 1.0, 8.6, null]}, "c": {"300 K": [0.12, 1.1, 8.5, null], "600 K": [0.1, 1.0, 8.1, null], "900 K": [0.097, 0.9, 7.4, null]}}, "undoped_seebeck_coefficient_microvolt_per_K": {"600 K": -440, "900 K": -290}, "undoped_seebeck_coefficient_with_scattering_by_density_of_states_microvolt_per_K": {"600 K": -759, "900 K": -498}, "undoped_seebeck_coefficient_by_axis_microvolt_per_K": {"a": {"600 K": -310, "900 K": -191}, "c": {"600 K": -835, "900 K": -601}}, "undoped_conductivity_over_relaxation_time_1e18_per_ohm_m_s": {"600 K": 0.00084, "900 K": 0.029}, "undoped_conductivity_over_relaxation_time_by_axis_1e18_per_ohm_m_s": {"a": {"600 K": 0.00095, "900 K": 0.033}, "c": {"600 K": 0.00062, "900 K": 0.021}}, "undoped_carriers_of_each_sign_per_cm3": {"600 K": 5900000000000000.0, "900 K": 2.3e+17}, "fermi_level_above_the_conduction_band_bottom_eV": {"300 K": [-0.02, 0.07, 0.28, null], "600 K": [-0.1, 0.03, 0.26, null], "900 K": [-0.22, -0.03, 0.22, null]}, "conductivity_mass_in_electron_masses": {"300 K": [0.23, 0.24, 0.31, null], "600 K": [0.25, 0.26, 0.32, null], "900 K": [0.28, 0.29, 0.34, null]}, "seebeck_mass_in_electron_masses": {"300 K": [0.21, 0.22, 0.39, null], "600 K": [0.24, 0.25, 0.42, null], "900 K": [0.3, 0.32, 0.47, null]}, "highest_power_factor_over_relaxation_time_1e10_W_per_m_K2_s": {"300 K": 4.4, "600 K": 15, "900 K": 29}, "doping_at_that_power_factor_per_cm3": {"300 K": 3e+20, "600 K": 4e+20, "900 K": 5e+20}, "seebeck_coefficient_at_that_power_factor_microvolt_per_K": {"300 K": -45, "600 K": -74, "900 K": -98}, "with_a_coefficient_of_at_least_100_microvolt_per_K": {"highest_power_factor_over_relaxation_time_1e10_W_per_m_K2_s": {"300 K": 1.8, "600 K": 12, "900 K": 29}, "doping_at_that_power_factor_per_cm3": {"300 K": 9e+18, "600 K": 1e+20, "900 K": 4e+20}, "seebeck_coefficient_at_that_power_factor_microvolt_per_K": {"300 K": -134, "600 K": -100, "900 K": -101}}, "gap_of_these_bands_eV": 0.94}, "structure": {"cell": {"a": 5.365, "c": 11.431}, "sites": [["Ag", "1a", 0, 0, 0], ["Ga", "1b", 0.5, 0.5, 0.5], ["Ga", "4m", 0, 0.5, 0.2694], ["Se", "4n", 0.2672, 0.2672, 0.146], ["S", "4n", 0.243, 0.243, 0.606]], "relaxed_in": "r²SCAN", "starting_structure": "a calculated one, made by putting other elements into a structure from the Materials Project or the Crystallography Open Database and relaxing it with the learned potential PET-OMat"}, "ground_state": {"method": "r²SCAN", "program": "dft", "energy_above_hull_meV_per_atom": 13, "magnetic_order": "none"}, "notes_on_the_results": {"notes": ["The undoped crystal's own electrons and holes change the coefficient by 10 μV/K or more up to 10¹⁸ per cm³ at 900 K, and the second set's often at heavier doping and lower temperature too. Those values hang on the gap, and on giving electrons and holes the same relaxation time. r²SCAN usually makes a gap too narrow. HSE06 gives these bands a gap of 1.49 eV.", "The bands have a gap of 0.94 eV, against a gap of 0.94 eV without spin–orbit coupling.", "Within 0.3 eV of their bottom, the conduction bands have minima at Γ (one valley), at M (one valley, 0.26 eV higher) and at M (one valley, 0.29 eV higher). Valleys with a barrier of under 15 meV between them count as one. Where two bands cross, the interpolation can make the crossing look like a valley.", "The sums count the calculated bands' states within 1.2 eV of the band edges, with BoltzTraP2's limit on the Fermi function's argument (fd._FD_XMAX) set to 60. For the second set, our script finds the mean squared velocity at each energy in bins of 0.005 meV, on up to eight randomly shifted k-meshes.", "BoltzTraP2 interpolated the bands from 652 k-points that symmetry leaves distinct, and misses further points near the edges by about 1 meV. The crystal's lattice planes lie up to 11.4 Å apart, so each k-point near a band edge was put on a line of 16 across the zone, at right angles to those planes. As a check, the sums were repeated with lines of half as many, and with a Fourier series that is smoother from one line to the next, each time with other random shifts. That changes the given tables of Seebeck coefficients and conductivities by 1% or less, with a coefficient's size taken as at least 86 μV/K and at most 500.", "The undoped values hang on the gap, and the coefficient above all on the assumption that electrons and holes have the same relaxation time. At 600 K they hold only for a perfect crystal, since a real one's defects can outnumber so few carriers. At 300 K so few carriers cross the gap that they aren't given.", "A null Seebeck coefficient at one doping is where the Fermi level would lie over 0.5 eV beyond the gap, which wasn't calculated.", "The highest power factor is sought among the dopings of 10¹⁷ to 10²¹ per cm³ that give the coefficient the carriers' own sign, and leave the Fermi level within 0.5 eV of the gap. At 300, 600 and 900 K its coefficient is under 100 μV/K in size, so the carriers' own conduction of heat would leave a poor thermoelectric."]}, "run_times": {"this_property": ["r²SCAN+SOC single point with band energies, 3 runs (14 atoms, 64 k-points): from 34 s (bands at 24 k-points) to 2.2 min (bands at 160 k-points) on 16 vCPUs (Intel Xeon), summing to 4.8 min.", "r²SCAN+SOC single point with band energies, 2 runs (14 atoms, 64 k-points): 3.4 min (bands at 204 k-points) and 6.6 min (bands at 203 k-points) on 16 vCPUs (Intel Xeon).", "BoltzTraP2, band interpolation and Boltzmann transport, 3 runs (14 atoms, 12 bands): from 15 s (343 irreducible k-points) to 19 s (652 irreducible k-points) on 4 vCPUs (AMD EPYC), summing to 52 s.", "BoltzTraP2, band interpolation and search for valleys (14 atoms, 12 bands, 251 irreducible k-points): 2 s on 4 vCPUs (Intel Xeon).", "Together these used 4.0 vCPU-hours."]}}